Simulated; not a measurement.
{"title": "Diffusion of W through IrAl, by Ir vacancies", "series": ["Guests in IrAl, on the Ir site", "W in intermetallic compounds, on a host atom's site"], "method": "Plane-wave PAW DFT in our DFT code, in a neutral periodic cell of the ideal crystal, of fixed size, at 0 K, with no zero-point energy or spin–orbit coupling. The learned potential PET-OMat-S 1.0 proposed starting structures, and gives none of the values. r²SCAN relaxed them with quicker settings: a 2×2×2 k-mesh, a smearing of 0.2 eV, coarser grids, larger cores for a host's late metals, and plane waves that fade out around 390 eV. r²SCAN's energies are single points at those structures, on a 5×5×5 mesh (interpolated from a coarser one) with that cutoff at 570 eV and a search for lower electronic and magnetic states, and are extrapolated from a smearing of 0.1 eV to none. PBEsol, RPBE and optB86b-vdW gave single points on the coarse mesh, with spin only where r²SCAN has moments and with those structures stretched to each one's own lattice, and take r²SCAN's correction for the mesh.", "search": "The potential found 6 forms and tried 30 paths between them. r²SCAN then made 7 relaxations, screened the saddles that could matter by single points, and made 4 climbing-image elastic bands, from bent starts. No saddle's vibrations were calculated. The search allows one vacancy, within 5.4 Å of the guest, and at most one host atom on a wrong site, so it leaves out clusters of vacancies. This is diffusion through the perfect lattice, while in a real film grain boundaries are often much faster.", "definitions": "The migration barrier is the highest saddle of the lowest path found on which the guest can travel without end, over the defect's lowest form. The pair has to travel as a whole, so the vacancy must also get round the guest, or leave it and come back. A binding energy is positive where the two attract. The activation energies are the highest saddle over the lone guest on its site, with and without the cost of making the vacancy, and hold at low temperature while few guests are paired. But where a vacancy costs less than the binding energy, most guests on these sites are paired in equilibrium, so the one with equilibrium vacancies counts from the pair, and equals the migration barrier. Clusters aren't allowed for. A guest that prefers another sort of site has to pay that difference too. A removed host atom joins its own pure element (face-centred cubic Ir; face-centred cubic Al), so energies for different sites aren't for one equilibrium. A relaxation volume is by how much the defect would swell a free crystal, and directions are on the conventional cell's three axes.", "known_errors": "Against measurements, the main method's activation energies with equilibrium vacancies, taken at a pure element's chemical potential or midway between the two and not at these records' narrower limits, were 51% off on average (2.25 eV, and at worst 101% too high, for Mo in MoSi₂) for 10 cases in TiC, ZrC, NbC, NiAl, MoSi₂, TiSi₂, CoSi₂ and TiN, and 9 were too high. That misses our mark for the values. The other functionals erred alike. The cell's size and the search's limits explain a part. The rest, which wasn't tested, is probably that real samples are off stoichiometry, and diffuse by clusters of defects or along boundaries. So diffusion in a real film may be many decades faster. The barrier wasn't checked apart from the other terms. In tests, a final mesh 1.6 times as dense moved 9 barriers by 0.01 eV on average (0.4% of their size, and 0.03 eV at most), and 21 vacancies' formation energies by 0.03 eV on average (1.4% of their size, and 0.13 eV at most). Cells of twice the size moved 14 barriers by 0.09 eV on average (3.0% of their size, and 0.39 eV at most), and 12 vacancies' formation energies by 0.07 eV on average (2.3% of their size, and 0.29 eV at most). VASP in our DFT code's place moved 7 barriers by 0.01 eV on average (0.3% of their size, and 0.02 eV at most), and 4 vacancies' formation energies by 0.01 eV on average (0.3% of their size, and 0.02 eV at most). The search can miss a lower path or form. Of 53 routes that a test searched again, twice as hard and with other potentials, 4 ended with a saddle or a resting form over 0.1 eV lower, and 2 with one that much higher, by up to 23% of the barrier. Binding energies are less sure in proportion. The denser mesh moved 7 of them by 0.03 eV on average (9% of their size, and 0.06 eV at most), and the larger cells moved 10 by 0.04 eV (10%, and 0.14 eV at most).", "doubts": ["Some of these results are doubtful; see the notes after them."], "host": {"name": "IrAl", "structure": "CsCl type", "space_group": "Pm-3m (221)", "r²SCAN lattice constants, Å": [2.994, 2.994, 2.994], "r²SCAN bulk modulus, GPa": 250, "supercell": "108 sites, at least 12.7 Å from their images", "formation energy, eV per atom": {"r²SCAN": -1.04, "PBEsol": -0.93, "RPBE": -0.92, "optB86b-vdW": -0.93}, "r²SCAN mean Bader charges, e": {"Ir": -2.33, "Al": 2.33}}, "values": {"migration barrier, eV": {"r²SCAN": 5.01, "PBEsol": 4.8, "RPBE": 4.41, "optB86b-vdW": 4.55}, "vacancy's formation energy, eV": {"against pure Ir": {"r²SCAN": 0.61, "PBEsol": 0.62, "RPBE": 0.56, "optB86b-vdW": 0.57}}, "binding energy of the lowest pair, eV": {"r²SCAN": -0.37, "PBEsol": -0.3, "RPBE": -0.29, "optB86b-vdW": -0.3}, "activation energy at a fixed concentration of vacancies, eV": {"r²SCAN": 5.38, "PBEsol": 5.1, "RPBE": 4.7, "optB86b-vdW": 4.85}, "r²SCAN binding energy of a pair 5.19 Å apart, partly with the quicker settings, eV": -0.37, "the path's highest hop that moves the guest": {"in which": "an atom of Al moves 2.57 Å and the guest moves 2.49 Å", "its top over the lowest pair, eV": {"r²SCAN": 4.3, "PBEsol": 4.3, "RPBE": 3.99, "optB86b-vdW": 4.29}}, "directions": "That barrier is for travel in all three dimensions.", "agreement": "r²SCAN, PBEsol, RPBE and optB86b-vdW put the migration barrier from 4.41 to 5.01 eV, a spread of 12% of r²SCAN's value."}, "rates": {"about": "Each is log₁₀ of a rate in s⁻¹, as ν exp(−E/kT) with that functional's energy. ν is 3.7 THz, the frequency in a sine-shaped well of the limiting hop's r²SCAN height, length and mass. That leaves out the entropy and the number of equivalent hops, which can add two or more decades, and an error of 0.1 eV is 0.75 decades at 400 °C.", "one pair's passages over the highest saddle": {"100 °C": {"r²SCAN": -55.2, "PBEsol": -52.3, "RPBE": -47.0, "optB86b-vdW": -48.9}, "400 °C": {"r²SCAN": -25.0, "PBEsol": -23.4, "RPBE": -20.5, "optB86b-vdW": -21.5}, "800 °C": {"r²SCAN": -11.0, "PBEsol": -10.0, "RPBE": -8.2, "optB86b-vdW": -8.8}}}, "the lowest form, in r²SCAN": {"form": "The guest is on a site of Ir, 0.03 Å from its centre. Empty site: Ir (4.2 Å from the guest).", "guest's nearest atoms' distances, Å": {"Al": [2.57, 2.57, 2.57, 2.57, 2.59, 2.59, 2.6, 2.6], "Ir": [3.03, 3.03, 3.04, 3.04, 3.06, 3.06]}, "guest's Bader charge, e": -2.08, "guest's Bader volume, Å³": 23.0, "guest's moment, μB": 0.0, "relaxation volume, Å³": -2.6, "atoms around the guest (x y z from it, Å)": "Al 1.47 1.49 -1.49; Al -1.50 -1.48 1.47; Al -1.50 1.48 1.47; Al 1.47 -1.49 -1.49; Al -1.50 -1.48 -1.50; Al -1.50 1.48 -1.50; Al 1.54 1.42 1.54; Al 1.54 -1.42 1.54; Ir 3.03 0.00 -0.04; Ir -0.04 0.00 3.03; Ir -0.01 3.04 -0.01; Ir -0.01 -3.04 -0.01; Ir -0.02 0.00 -3.06; Ir -3.06 0.00 -0.02"}, "the highest saddle, in r²SCAN": {"on a hop in which": "an atom of Ir moves 3.06 Å", "that atom's nearest atoms' distances, Å": {"Al": [2.22, 2.31, 2.38, 2.47]}, "guest's nearest atoms' distances, Å": {"Al": [2.55, 2.56, 2.58, 2.59, 2.61, 2.61, 2.62, 2.65], "Ir": [2.94, 2.97, 3.04, 3.08, 3.09, 3.11]}, "guest's Bader charge, e": -2.06, "guest's Bader volume, Å³": 23.5, "guest's moment, μB": 0.0, "relaxation volume, Å³": 5.1, "atoms around the guest (x y z from it, Å)": "Al 1.40 -1.45 1.56; Al -1.42 -1.45 1.56; Al -1.53 1.42 -1.51; Al 1.51 1.42 -1.54; Al 1.47 -1.55 -1.50; Al -1.49 -1.54 -1.49; Al 1.84 1.45 1.17; Al -1.75 1.44 1.38; Ir -0.01 2.94 -0.02; Ir 0.18 1.36 2.64; Ir -0.01 -0.07 -3.04; Ir -0.01 -3.08 -0.01; Ir -3.09 -0.08 -0.03; Ir 3.11 -0.12 -0.08"}, "path": {"about": "Energies here are r²SCAN's with the quicker settings, over form A, which is the lowest with the final ones. These hops can be repeated without end, and each round advances the guest by 2.12 Å along [1 -1 0] on average.", "forms": {"A": {"energy, eV": 0.0, "form": "The guest is on a site of Ir, 0.03 Å from its centre. Empty site: Ir (4.2 Å from the guest)."}, "B": {"energy, eV": 0.71, "form": "The guest is on a site of Ir, 0.03 Å from its centre. Empty site: Ir (3.0 Å from the guest)."}, "C": {"energy, eV": 2.81, "form": "The guest is on a site of Al, 0.11 Å from its centre. Empty or shared site: Ir (2.5 Å from the guest). An atom of Al (2.6 Å from the guest) stands on a site of Ir."}}, "hops": [{"from": "A", "to": "B", "in which": "an atom of Ir moves 3.06 Å", "top, eV": 5.01}, {"from": "B", "to": "A", "in which": "an atom of Ir moves 3.06 Å", "top, eV": 5.01}, {"from": "A", "to": "C", "in which": "an atom of Al moves 2.57 Å and the guest moves 2.49 Å", "top, eV": 4.57}, {"from": "C", "to": "C", "in which": "an atom of Al moves 2.47 Å and an atom of Al moves 2.47 Å", "top, eV": 4.28}, {"from": "C", "to": "A", "in which": "an atom of Al moves 2.57 Å and the guest moves 2.49 Å", "top, eV": 4.57}]}, "notes_on_the_results": {"doubts": ["In r²SCAN this ideal crystal would gain by forming vacancies at any chemical potentials, so a real one probably differs from it, and nothing is given for an equilibrium.", "In r²SCAN the guest and a vacancy on the Ir sites still repel by 0.37 eV when 5.19 Å apart. If that comes from the cell's size, that site's solution, binding and activation energies are off by up to as much.", "The final run for another saddle fell 0.34 eV into another electronic or magnetic state, and the atoms weren't relaxed again.", "A host atom's hop limits the path, and atoms can take wrong sites well under its top. Cycles with two host atoms on wrong sites weren't tried, so the barrier is an upper bound."]}, "run_times": ["r²SCAN relaxation of the perfect supercell, in our DFT code (108 atoms): 48 s on 16 vCPUs (AMD EPYC).", "r²SCAN single points at the full cutoff, on the fine mesh with a search for lower electronic states, and on the coarse mesh, in our DFT code, 7 runs (107 to 108 atoms): 36 to 52 s each on one H100.", "single points in PBEsol, RPBE, optB86b-vdW, in our DFT code, 4 runs (107 to 108 atoms): 10 to 54 s each on one H100.", "relaxations of a reference crystal or molecule in each functional, in our DFT code, 8 runs (1 to 2 atoms): 6 to 14 s each on 8 vCPUs (AMD EPYC).", "a search for forms and paths with the learned potential PET-OMat-S 1.0, which only proposes structures (107 atoms): 510 s on 8 vCPUs (AMD EPYC).", "a stretch of the search for the lowest path, which is many r²SCAN relaxations and elastic bands, in our DFT code (107 atoms): 69 s on one H100.", "a search for single sites' forms with the learned potential PET-OMat-S 1.0, which only proposes structures, 2 runs (107 to 108 atoms): 35 to 259 s each on 4 vCPUs (Intel Xeon).", "r²SCAN relaxations of one site, in our DFT code, 2 runs (107 to 108 atoms): 35 to 118 s each on 8 vCPUs (AMD EPYC, AMD EPYC 9755)."]}